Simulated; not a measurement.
{"formula": "Fe3NiSb12", "space_group": "R-3", "property": "Bader charges", "method": {"name": "r²SCAN, with Bader's analysis of the density", "program": "our DFT code", "known_error": "In our tests on over 100 crystals, our DFT code's and VASP's mean charges of an element differed by 0.01 e in the median, and by about 0.3 e at most, in perchlorates, where our DFT code's match a calculation with all the electrons."}, "notes": ["Sites are numbered by element in the order of the structure's list, and are given only where an element's atoms differ by 0.05 e or more.", "A range is over the atoms of one site, which the magnetic order or its distortion makes unlike.", "A Bader charge is not an oxidation state: in a salt it's usually smaller, and in an alloy it also counts how the atoms share the space.", "Our own script averages the atoms' charges, and gives any maximum of the density on a bond between two like atoms of a non-metal or metalloid to those atoms.", "Electrons between the atoms, as in an electride, count as an atom's unless the density has a maximum there.", "The values leave out spin–orbit coupling.", "The remaining notes are on the crystal's structure and ground state.", "r²SCAN puts the magnetic metals Cr, Fe and Co too low in energy beside many of their compounds, so one that has been made can seem unstable, most of all where that element is among its competing phases.", "r²SCAN can give a metal moments that are too large, or that the real one lacks, and can choose the wrong order."], "caution": "The crystal's structure or ground state is in some doubt; see the notes after the results.", "structure": {"cell": {"a": 12.901, "c": 7.958}, "sites": [["Fe", "9d", 0.5, 0, 0.5], ["Ni", "3b", 0, 0, 0.5], ["Sb", "18f", 0.0073, 0.1727, 0.3282], ["Sb", "18f", 0.0563, 0.6076, 0.784]], "relaxed_in": "r²SCAN", "starting_structure": "a guess, made by putting other elements into another crystal's structure, and relaxing or resizing it with learned potentials"}, "values": {"mean_charges_e": {"Fe": 0.0, "Ni": -0.27, "Sb": 0.02}, "charges_of_unlike_sites_e": {"Fe": {"from": -0.1, "to": 0.06}, "Sb1": {"from": 0.02, "to": 0.08}, "Sb2": {"from": -0.04, "to": 0.03}}, "mean_basin_volumes_Å3": {"Fe": 13.5, "Ni": 14.3, "Sb": 27.1}}, "ground_state": {"method": "r²SCAN", "program": "our DFT code", "energy_above_hull_meV_per_atom": 25, "magnetic_order": "ferrimagnetic"}, "notes_on_the_results": {"notes": ["The remaining notes are on the crystal's structure and ground state.", "Its opposed Fe moments are equal, as in an antiferromagnet, and it counts as ferrimagnetic only because the cell that was calculated lacks the symmetry that relates their sites in the structure that is given.", "In its magnetic order, a distortion strains the crystal by up to 0.5% and shifts atoms by up to 0.05 Å, which is averaged out in the structure that is given."]}, "run_times": {"this_property": ["Our DFT code, r²SCAN single point with Bader charges (16 atoms, 256 k-points, spin-polarised): 4.5 min on 16 vCPUs (AMD EPYC)."]}}